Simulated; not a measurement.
{"formula": "LaPdAg4", "space_group": "F-43m", "property": "optical response and colour of a metal", "method": {"name": "r²SCAN", "program": "dft", "known_error": "In our tests on 21 metals, its reflectance near 633 nm missed the measured one by 4 percentage points in the median, but by 19 to 28 in copper, TiN and AuAl₂, and in an earlier test by 38 in VN."}, "notes": ["The spectrum is that of independent particles, without local fields or spin–orbit coupling. The free electrons' damping isn't calculated, but taken as 0.1 eV. The transitions between bands are smeared by 0.1 eV, and their lifetimes, which would smooth peaks and dips, are left out.", "A reflectance is a flat surface's at normal incidence, and the colour is that of its mirror reflection in daylight. They and ε are means over polarisations. The film is free-standing and has that mean ε, and the sunlight is AM1.5G. The sphere is far smaller than the wavelength, and a value for a range is a mean over photon energy. The dip is the lowest clear local minimum from 390 to 750 nm, and its place is only rough.", "r²SCAN puts the filled d bands of Ag too high, so any transitions from them begin too low, in a true metal by some tenths of an eV. r²SCAN misplaces the f levels of La, so the transitions from or to them are unreliable.", "The lowest plasmon is taken as the first energy at which ε₁ rises through zero with an ε₂ under 2, or under 5 if that zero is sharp. The strongest peak of energy loss can lie far higher. Over 8 eV ε₁ often grazes zero, so the plasmon can be many eV wide, and another zero could have counted. Its energy hasn't been tested against measurement."], "structure": {"cell": {"a": 7.807}, "sites": [["La", "4a", 0, 0, 0], ["Pd", "4c", 0.25, 0.25, 0.25], ["Ag", "16e", 0.6241, 0.6241, 0.6241]], "relaxed_in": "r²SCAN", "starting_structure": "a calculated one from the Alexandria database"}, "values": {"unscreened_plasma_energy_of_free_electrons_eV": 4.03, "lowest_plasmon_eV": 9.74, "interband_onset_eV": null, "reflectance_percent": {"450 nm": 56, "550 nm": 51, "633 nm": 55, "650 nm": 59}, "permittivity_at_633_nm": {"ε1": -5.0, "ε2": 11}, "dip_in_reflectance": {"wavelength_nm": 510, "reflectance_percent": 47}, "interband_ε2": {"0.5 eV": 79, "0.75 eV": 47, "1 eV": 38, "1.25 eV": 20, "1.5 eV": 17, "2 eV": 11, "3 eV": 6.2, "5 eV": 6.7}, "plasmonic_quality_−ε1/ε2_at_633_nm": 0.45, "colour_CIELAB": {"L*": 76, "a*": 5, "b*": -3, "C*": 5}, "sunlight_absorbed_by_an_opaque_piece_percent": 40, "daylight_through_a_10_nm_film_percent": 35, "absorption_of_a_small_sphere_in_water_um2_per_um3": {"400 to 700 nm": 26, "700 to 1350 nm": 6.1}, "mean_interband_ε2_from_800_to_2500_nm": 37}, "ground_state": {"method": "r²SCAN", "program": "dft", "energy_above_hull_meV_per_atom": 70, "magnetic_order": "none"}, "notes_on_the_results": {"notes": ["The mean ε₁ first rises through zero at 3.26 eV, but with an ε₂ of 5.4 that is too damped to count as a plasmon. The lowest zero that is sharp, or has little loss, is the plasmon at 9.74 eV.", "Up to 8 eV, the mean ε₂ of the transitions between bands has local peaks of 10 at 4.3 eV and 4.5 at 6.7 eV. It is already over 1 at 0.3 eV, the lowest energy that is looked at, so no onset is given. A clear window, in which it stays under 1 just above the plasmon, is looked for only where the plasmon lies under 5 eV.", "Between 0.5 and 5 eV, a small sphere of it in water absorbs with its most prominent peak at 3.08 eV, where its cross-section for each volume is 54 μm² per μm³ and ε is −2.0 + 5.7i. By 5 eV that cross-section has risen further, to 78. The sphere's plasmon needs ε₁ near −3.5 and a small ε₂."]}, "run_times": {"this_property": ["r²SCAN single point with independent-particle optics (6 atoms, 8×8×8 k-mesh, 105 bands, k·p interpolation between the k-points): 44 s on 4 vCPUs (AMD EPYC)."]}}